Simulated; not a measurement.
{"formula": "Bi4Te3S3", "space_group": "R3m", "property": "infrared spectrum", "method": {"name": "r²SCAN+rVV10, from the harmonic vibrations at Γ and the Born charges, with the response to a field in r²SCAN", "program": "dft", "known_error": "In our tests of r²SCAN on 200 measured infrared and Raman lines of 41 crystals, half of the frequencies were within 1.6% and nine in ten within 7%, soft ones worst, but no intensity was compared with a measurement."}, "notes": ["By symmetry, the optical modes are 9A1 + 9E, seen in both Raman and infrared spectra.", "Only a few kinds of bond are examined in naming a mode's motion, so it may also stretch others.", "The lines are at their harmonic, transverse frequencies. Stability away from Γ wasn't calculated. Intensities are areas, averaged over directions and for a mole of the formula as it's written. A relative one has the largest as 100. Brackets give the direction of the field that is absorbed. Only the main shares of the kinetic energy are given.", "r²SCAN can greatly overstate the polar distortion of a salt of Pb or Bi, and the frequencies and the static permittivity may then be well off.", "The remaining notes are on the crystal's structure and ground state.", "Without spin–orbit coupling, the gap in r²SCAN+rVV10 of a compound of Pb, Bi or Po can be far wider than the real one, as it is in PbTe and Bi₂Te₃.", "With spin–orbit coupling a gap in r²SCAN+rVV10 is usually too narrow, so it needn't be nearer the real one than the gap without."], "caution": "Some of these results are doubtful; see the notes after them.", "structure": {"cell": {"a": 4.197, "c": 59.633}, "sites": [["Bi", "3a", 0, 0, 0], ["Bi", "3a", 0, 0, 0.1013], ["Bi", "3a", 0, 0, 0.4937], ["Bi", "3a", 0, 0, 0.6072], ["Te", "3a", 0, 0, 0.1907], ["Te", "3a", 0, 0, 0.4046], ["Te", "3a", 0, 0, 0.9103], ["S", "3a", 0, 0, 0.3038], ["S", "3a", 0, 0, 0.689], ["S", "3a", 0, 0, 0.7979]], "relaxed_in": "r²SCAN+rVV10", "starting_structure": "a calculated one from the Materials Project"}, "values": {"infrared_active_lines": 18, "strongest_line_cm-1": 84, "its_intensity_km_per_mol": 4818, "total_intensity_km_per_mol": 7946, "highest_polar_longitudinal_frequency_cm-1": 239, "lines": [{"frequency_cm-1": 15, "symmetry": "E (⊥ c)", "relative_intensity": 0, "raman_active": true, "kinetic_energy": "Bi 72%, Te 23%"}, {"frequency_cm-1": 26, "symmetry": "A1 (∥ c)", "relative_intensity": 0, "raman_active": true, "kinetic_energy": "Bi 66%, Te 27%"}, {"frequency_cm-1": 35, "symmetry": "E (⊥ c)", "relative_intensity": 1, "raman_active": true, "kinetic_energy": "Bi 79%, Te 20%"}, {"frequency_cm-1": 36, "symmetry": "E (⊥ c)", "relative_intensity": 0, "raman_active": true, "kinetic_energy": "Bi 76%, Te 23%"}, {"frequency_cm-1": 59, "symmetry": "A1 (∥ c)", "relative_intensity": 0, "raman_active": true, "kinetic_energy": "Bi 56%, Te 43%"}, {"frequency_cm-1": 69, "symmetry": "A1 (∥ c)", "relative_intensity": 0, "raman_active": true, "kinetic_energy": "Bi 70%, Te 23%"}, {"frequency_cm-1": 84, "symmetry": "E (⊥ c)", "relative_intensity": 100, "raman_active": true, "kinetic_energy": "Bi 37%, Te 35%, S 28%", "motion": "stretches Bi–S"}, {"frequency_cm-1": 96, "symmetry": "E (⊥ c)", "relative_intensity": 0, "raman_active": true, "kinetic_energy": "Te 49%, Bi 32%, S 19%"}, {"frequency_cm-1": 113, "symmetry": "E (⊥ c)", "relative_intensity": 0, "raman_active": true, "kinetic_energy": "Te 72%, Bi 28%"}, {"frequency_cm-1": 133, "symmetry": "E (⊥ c)", "relative_intensity": 23, "raman_active": true, "kinetic_energy": "S 55%, Te 35%", "motion": "stretches Bi–S"}, {"frequency_cm-1": 154, "symmetry": "A1 (∥ c)", "relative_intensity": 1, "raman_active": true, "kinetic_energy": "Te 64%, Bi 35%"}, {"frequency_cm-1": 160, "symmetry": "A1 (∥ c)", "relative_intensity": 0, "raman_active": true, "kinetic_energy": "Te 59%, Bi 40%"}, {"frequency_cm-1": 165, "symmetry": "A1 (∥ c)", "relative_intensity": 0, "raman_active": true, "kinetic_energy": "Te 54%, Bi 45%"}, {"frequency_cm-1": 167, "symmetry": "E (⊥ c)", "relative_intensity": 21, "raman_active": true, "kinetic_energy": "S 86%", "motion": "stretches Bi–S"}, {"frequency_cm-1": 206, "symmetry": "A1 (∥ c)", "relative_intensity": 17, "raman_active": true, "kinetic_energy": "S 90%", "motion": "stretches Bi–S"}, {"frequency_cm-1": 211, "symmetry": "E (⊥ c)", "relative_intensity": 0, "raman_active": true, "kinetic_energy": "S 98%", "motion": "stretches Bi–S"}, {"frequency_cm-1": 232, "symmetry": "A1 (∥ c)", "relative_intensity": 0, "raman_active": true, "kinetic_energy": "S 90%", "motion": "stretches Bi–S"}, {"frequency_cm-1": 238, "symmetry": "A1 (∥ c)", "relative_intensity": 0, "raman_active": true, "kinetic_energy": "S 94%", "motion": "stretches Bi–S"}]}, "ground_state": {"method": "r²SCAN+rVV10", "program": "dft", "energy_above_hull_meV_per_atom": 14, "magnetic_order": "none"}, "notes_on_the_results": {"notes": ["The Born charges, as means over directions and each element's atoms, are 4.97 for Bi, −2.18 for Te and −4.45 for S. A line's dipole needn't follow from the mean Born charges, since their principal values run from 2.38 to 7.14 for Bi, from −3.25 to −0.33 for Te and from −5.89 to −1.38 for S.", "The lowest vibration at Γ, at 15 cm⁻¹, is too near zero to tell whether the crystal would distort.", "Spin–orbit coupling closes the gap in r²SCAN+rVV10, so these values, which leave it out, may be far off."]}, "run_times": {"this_property": ["r²SCAN+rVV10 finite-difference Γ-point phonons with their ground state (10 atoms, 169 k-points): 2.0 min on 16 vCPUs (AMD EPYC).", "r²SCAN DFPT permittivity and Born charges with their ground state (10 atoms, 169 k-points, 392-point k-mesh for the density and further k-points of its own for the field's response): 48 min on 4 vCPUs (AMD EPYC 7R43).", "Together these used 3.7 vCPU-hours."]}}